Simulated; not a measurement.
{"film": "amorphous Ga–Zn oxide (Ga:Zn = 1:2)", "defect": "one F in place of an O", "series": "F atoms in place of O in amorphous Ga–Zn oxide (Ga:Zn = 1:2), from site to site", "method": "Plane-wave PAW DFT in our DFT code, at the one k-point (¼, ¼, ¼) and at the film's own fixed lattice. r²SCAN found the structures, with the middle of a smooth cutoff at 330 eV in the searches and then at 540 eV. HSE06, DD-PBE0 and HISS are single points at those structures, at 510 eV. DD-PBE0 has 1/ε∞ = 0.302 of exact exchange, by the film's calculated ε∞, and HISS is a double range-separated hybrid. An even number of electrons was relaxed without spin, and then tested for a lower magnetic state in r²SCAN, but not in the hybrids. \"HSE06, relaxed\" is no single point, but has each structure converged again in HSE06. At each charge DFT relaxed starting structures about the site. Where a first round of those gave a form of the wanted sort, with an even number of electrons, a learned potential proposed more. The lowest form of that sort was taken, which needn't be the lowest in the cell. Where hops were searched, it then settled, step by step, into any lower minimum that it reaches with its charge kept, either over less than 0.2 eV or, if that minimum is no hop away, by a way no higher than its lowest hop. The film wasn't annealed about it. At +1 it's the ion F⁻ at the chosen O's site, or within 2.5 Å of it. At −1, r²SCAN searched for a form that traps two further electrons on metals, of which one lies within 4.2 Å of that site or of the ion. Where there is none, or the level (+1/−1) lies over the conduction edge, it's a shallow donor as far as this search shows, and any such trap is at most metastable. Its starts had the ion at or beside its site, so that form and level are for an ion that has had no time to diffuse away. Parting into a neutral vacancy and a distant ion is often lower, and is estimated apart, where both were calculated. That adds the vacancy's formation energy to that of the added ion that is its cell's lowest in r²SCAN, with no interaction or barrier. Charge 0 wasn't searched, since all three traps of one electron that we tested gave it to the band in a larger cell. A formation energy has the Fermi level at the same method's conduction edge, counts F from ½F₂ and O from ½O₂ at rest, and has Kumagai and Oba's correction for a charge's images. A level (q/q′) is the Fermi level at which those charges' lowest forms tie. Unless they say otherwise, levels are counted from the same method's conduction edge in the perfect cell, with its atoms at rest, so a positive one is in the band. The valence edge is that cell's highest filled level, and a level under it means that the holes would rather be in the band. Two charges' forms may lie at different places, and what is calculated from both then includes the energy of that move. The edges are from a 2×2×2 mesh through Γ. Electrons that spread over more than a quarter of the atoms are the band's, and give no value. Atoms' charges and spins, lengths and harmonic wavenumbers are r²SCAN's, the last with all but the defect's own atoms held. A free energy adds the ideal gases, those atoms' modes and an O₂'s spin states, less the chosen O's three modes for each O of the film that those atoms include or replace, and no other change in the film's vibrations or edges. To see whether the glass itself had relaxed, each of r²SCAN's forms was undone and relaxed, which can miss a gain. A form one hop away wasn't, and may include one. It's the end of a hop that was recorded, and others may end lower. In, Ga and Zn count as bonded to O, F or N within 2.65, 2.35 and 2.5 Å, and to Cl within 0.35 more. Two anions are bonded within 2.1 Å, or 2.3 with Cl. A metal's count of O leaves out an added O₂. Its bond to O is broken or made if it passes that length by 0.15 Å on both sides. Coordinates are in Å from the middle of the defect's anions, or from the O that has most of a lone hole, as are a form's distances to the chosen site and to other forms. The film's change leaves out any atom that is added or taken out, with its bonds.", "film's_making": "The film is modelled by 7 cubic, periodic and stoichiometric cells of 156 atoms, with no surface and no hydrogen of their own. A learned potential cooled each from a melt, at 30 K/ps from 1,900 to 700 K, at no pressure. Most compositions were cooled more slowly, but those like this one then tend to crystallise. 1 more of this film's cells was dropped for beginning to crystallise. r²SCAN relaxed the cells to zero pressure, though a cube keeps a shear stress of about 1 GPa, and aged them: it put a vacancy (neutral, and +2) or a proton at each O, or a hydride beside each metal atom, relaxed, undid that and relaxed again, and kept any form that was over 0.04 eV lower with no O–O or metal–metal bond. A wider search can still find lower ones. A sputtered or ALD film isn't made so, and its structure may differ.", "known_errors": "At 30 sites of ten such defects in three compositions, r²SCAN's search was repeated with up to twice the starts and other random shakes. Of their 55 forms, 51 kept their energy within 0.05 eV. The other four differed by 0.3 to 0.5 eV (20 to 35% of r²SCAN's mean gap), two each way, so a search can miss a lower form. The two that fell were among the five traps beside F or Cl, so the level (+1/−1) may well be too high, there by 0.15 eV. In cells four times as large, relaxed again in r²SCAN at the lower cutoff and with no new search, 55 formation energies moved by 0.13 eV, and 39 levels by 0.12 (root mean squares; both about 9% of that gap). Those of charged added O, of two holes and of two trapped electrons moved by up to 0.5. At the same structures, 16 r²SCAN levels differed in VASP by 0.04 eV, and 47 formation energies by 0.08 (root mean squares; 3 and 6% of that gap). From each method's conduction edge, 27 two-electron levels of added O, and of N, F or Cl in an O's place, lay on average 0.60 eV higher in r²SCAN than in the RPA with G₀W₀'s edge, and 0.42 higher in HSE06 (20 and 14% of G₀W₀'s gap). DD-PBE0's and HISS's differed from the RPA's by 2 and 4% of it (root mean squares).", "lab_check": "No energy or level of this defect in an amorphous film was compared with a measurement, so those and their trends with composition are unchecked. In crystals, the enthalpies of making ZnF₂ and GaF₃ from their metals' oxides and F₂, with O₂ given off, were compared with measured ones, at 298 K and with r²SCAN's harmonic modes. HSE06's were 2.5% off (0.05 eV for each F; a root mean square), within our bar of 0.2 eV, r²SCAN's and DD-PBE0's 3%, and HISS's 6%. In crystalline In₂O₃ and ZnO, r²SCAN's search found no form that traps further electrons. That agrees with measured films of In₂O₃ and (Mg,Zn)O, in which F is a shallow donor, though most of their F gives no carrier. HSE06's gap of amorphous InGaZnO₄ is 21% under measured ones, and DD-PBE0's and HISS's are 8 to 9% over.", "cell": {"atoms": "Ga24 Zn48 O84", "side_Å": 12.56, "film's_density_g/cm³": 5.14}, "site": "cell 1, site 123 (GaZn3), an O that was chosen at random, apart from its cell's others", "that_O_in_the_perfect_film": {"its_metals_(and_how_many_O_each_has)": "Ga at 1.89 Å (5 O), Zn at 1.96 Å (4 O), Zn at 2.01 Å (4 O), Zn at 2.02 Å (4 O)", "Bader_charge_e": -1.3, "electron's_potential_energy_over_the_mean_at_O_eV": 0.22, "atoms_within_3.5_Å_of_it_xyz": "O 0.00 0.00 0.00; Ga 0.41 -1.44 1.16; Zn -1.31 -0.32 -1.43; Zn -0.65 1.17 1.50; Zn 1.82 0.85 0.24; O -1.22 -0.56 2.21; O 2.22 -0.71 1.30; O -0.17 -0.01 -2.90; O 0.85 -2.80 -0.10; O 0.95 2.18 1.86; O -3.03 -0.09 -0.58; O 2.18 1.96 -1.19; Zn 1.08 1.38 -2.75; Zn -2.99 -1.13 1.13; O -2.35 2.09 1.48"}, "cell's_gap_eV": {"r²SCAN": 1.54, "HSE06": 2.8, "DD-PBE0": 4.03, "HISS": 3.71, "HSE06, relaxed": 2.83}, "calculated_static_permittivity_in_the_correction": 10.6, "charges": [{"charge": "+1", "starting_structures": "35", "it_is": "a fluoride ion", "its_anions": [{"atom": "F", "its_metals_(and_how_many_O_each_has)": "Ga at 1.99 Å (4 O), Zn at 2.06 Å (3 O), Zn at 2.18 Å (3 O)", "Bader_charge_e": -0.8}], "from_the_chosen_site_Å": 0.1, "film's_change": {"furthest_move": "Zn by 1.07 Å", "move_over_0.5_Å": "2 Zn and 1 O", "bonds_broken": "3 Zn–O", "bonds_made": "3 Zn–O"}, "atoms_within_3.5_Å_xyz": "F 0.00 0.00 0.00; Ga 0.54 -1.41 1.29; Zn -1.38 -0.40 -1.48; Zn -0.39 1.30 1.70; O -0.69 -0.43 2.38; O 2.30 -0.69 1.31; O -0.09 -0.05 -2.77; O 0.89 -2.75 -0.03; Zn 2.91 0.78 0.23; O -3.02 -0.07 -0.61; Zn 1.11 1.37 -2.55; O 2.24 1.98 -1.06; O -2.21 2.04 1.48; O 0.86 2.63 1.95; O -1.53 -2.70 -1.60", "its_own_atoms'_wavenumbers_cm⁻¹": [396, 246, 228], "formation_energy_eV": {"r²SCAN": -1.0, "HSE06": -0.69, "DD-PBE0": -0.2, "HISS": -0.31, "HSE06, relaxed": -0.68}, "of_which_the_images'_correction_in_r²SCAN_eV": 0.12, "to_add_for_a_free_energy_eV": {"against": "1 bar of F₂ and 0.2 bar of O₂", "100 °C": -0.07}}, {"charge": "−1", "starting_structures": "42, of which 22 shared their charge with a band, or had no bond to hold it", "it_is": "a fluoride ion, with two electrons trapped near it", "its_anions": [{"atom": "F", "its_metals_(and_how_many_O_each_has)": "Zn at 2.13 Å (2 O), Zn at 2.13 Å (3 O), Zn at 2.25 Å (4 O)", "Bader_charge_e": -0.81}], "trapped_electrons": {"of_the_highest_filled_level": "Ga with 3 O has 23% (and gains 0.82 e), Zn with 2 O has 15% (and gains 0.28 e)", "closest_of_those_metals": "Ga–Zn at 2.54 Å, against 3.30 in the perfect film"}, "from_the_chosen_site_Å": 2.02, "film's_change": {"furthest_move": "Zn by 0.98 Å", "move_over_0.5_Å": "2 Zn", "bonds_broken": "1 Ga–O and 2 Zn–O", "bonds_made": "2 Zn–O"}, "atoms_within_3.5_Å_xyz": "F 0.00 0.00 0.00; Zn -0.39 -2.03 -0.51; Zn 0.01 -0.68 2.02; Zn -0.82 1.73 1.18; O -1.82 0.27 2.00; Zn 1.60 -0.41 -2.16; Zn 2.10 1.92 -0.23; O 2.85 0.18 -0.74; O 1.41 0.50 2.57; O 0.56 -1.95 -2.20; O 0.61 2.92 0.54; O -2.37 -1.90 -0.11; O 1.07 1.44 -2.47; O -2.43 2.26 0.15; Zn -3.28 -0.20 0.82", "its_own_atoms'_wavenumbers_cm⁻¹": [265, 245, 174], "trapped_electrons'_Kohn–Sham_level_from_the_conduction_edge_eV": {"r²SCAN": -0.38, "HSE06": -1.08, "DD-PBE0": -2.14, "HISS": -1.61, "HSE06, relaxed": -1.11}, "formation_energy_eV": {"r²SCAN": 0.44, "HSE06": 0.28, "DD-PBE0": -0.17, "HISS": 0.16, "HSE06, relaxed": 0.27}, "of_which_the_images'_correction_in_r²SCAN_eV": 0.13, "to_add_for_a_free_energy_eV": {"against": "1 bar of F₂ and 0.2 bar of O₂"}}], "between_the_charges'_forms_in_r²SCAN_Å": {"+1 and −1": 2.0}, "levels_from_the_conduction_edge_eV": {"(+1/−1)": {"r²SCAN": 0.72, "HSE06": 0.49, "DD-PBE0": 0.01, "HISS": 0.24, "HSE06, relaxed": 0.47}}, "stablest_of_these_charges_at_the_conduction_edge,_before_any_hop": {"r²SCAN": "+1", "HSE06": "+1", "DD-PBE0": "+1", "HISS": "+1", "HSE06, relaxed": "+1"}, "those_methods_agree_on_it": true, "formation_energy_of_this_site's_bare_vacancy,_before_any_settling_elsewhere,_by_charge_eV": {"+2": {"r²SCAN": 3.52, "HSE06": 3.9, "DD-PBE0": 4.95, "HISS": 4.86, "HSE06, relaxed": 3.92}, "0": {"r²SCAN": 3.75, "HSE06": 3.58, "DD-PBE0": 3.67, "HISS": 3.96, "HSE06, relaxed": 3.57}}, "energy_of_filling_it_from_½F₂,_with_electrons_at_the_conduction_edge_eV": {"from charge 0 to +1": {"r²SCAN": -4.75, "HSE06": -4.27, "DD-PBE0": -3.87, "HISS": -4.27, "HSE06, relaxed": -4.25}, "from charge +2 to +1": {"r²SCAN": -4.52, "HSE06": -4.59, "DD-PBE0": -5.15, "HISS": -5.17, "HSE06, relaxed": -4.59}}, "if_it_parts_into_that_vacancy_and_a_distant_ion": {"added_ions_compared_in_this_cell": 2, "formation_energy_of_the_lowest_at_−1_eV": {"r²SCAN": -3.53, "HSE06": -3.57, "DD-PBE0": -4.16, "HISS": -4.16, "HSE06, relaxed": -3.58}, "its_sum_with_the_neutral_vacancy's_eV": {"r²SCAN": 0.21, "HSE06": 0.0, "DD-PBE0": -0.49, "HISS": -0.2, "HSE06, relaxed": 0.0}, "that_sum_over_the_searched_form_at_−1_eV": {"r²SCAN": -0.23, "HSE06": -0.28, "DD-PBE0": -0.32, "HISS": -0.36, "HSE06, relaxed": -0.27}, "level_(+1/−1)_with_that_sum,_from_the_conduction_edge_eV": {"r²SCAN": 0.61, "HSE06": 0.35, "DD-PBE0": -0.15, "HISS": 0.06, "HSE06, relaxed": 0.34}}, "notes": ["At charge −1, in r²SCAN, the highest filled level lies within 0.55 eV of the conduction edge, so in a larger cell the band may take its electrons.", "At charge −1 the ion lies 2.0 Å from its site, so that form may be better seen as an added ion near a neutral vacancy.", "In r²SCAN, HSE06, DD-PBE0, HISS and relaxed HSE06 it's a shallow donor here, unless the ion can leave its site behind, and this form at −1 is at most metastable."], "note_on_the_runs": "A run of rough relaxations has up to four, with the time of all and the steps of the longest.", "run_times": ["rough r²SCAN relaxations of a search, in our DFT code, 32 runs (156 atoms): 90 to 1,387 s each on 4 vCPUs (AMD EPYC, Intel Xeon).", "relaxations with a learned potential, and not DFT (156 atoms): 5 s on one shared H100.", "r²SCAN relaxation and single point, in our DFT code, 4 runs (156 atoms): 262 to 514 s each on 8 vCPUs (AMD EPYC, Intel Xeon).", "single points in HSE06, DD-PBE0, HISS, with the search for lower states, in our DFT code, 2 runs (156 atoms): 36 to 42 s each on one H100.", "HSE06 relaxation and single point, in our DFT code, 2 runs (156 atoms): 20 to 21 s each on one H100.", "r²SCAN force constants by finite differences, in our DFT code, 3 runs (156 atoms): 247 to 297 s each on 8 vCPUs (Intel Xeon).", "the molecule F₂ in each method, with its modes, in our DFT code (2 atoms): 195 s on 8 vCPUs (AMD EPYC).", "the molecule O₂ in each method, in our DFT code (2 atoms): 43 s on one H200.", "rough r²SCAN relaxations of a search, in our DFT code (156 atoms): 7 s on one H200.", "r²SCAN relaxation and single point, in our DFT code (156 atoms): 11 s on one H200.", "single points in HSE06, DD-PBE0, HISS, with the search for lower states, in our DFT code (156 atoms): 33 s on one H200.", "HSE06 relaxation and single point, in our DFT code (156 atoms): 18 s on one H200.", "single points in r²SCAN, HSE06, DD-PBE0, HISS, with the search for lower states, in our DFT code (156 atoms): 92 s on one H200.", "single points in HSE06, with the search for lower states, in our DFT code (156 atoms): 30 s on one H200."]}